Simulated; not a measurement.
{"formula": "In3AlP4", "space_group": "P-43m", "property": "point defect", "of": {"defect": "interstitial P"}, "method": {"name": "r²SCAN supercell at one k-point, searched from several starting structures in PBEsol, corrected for its size, and set against HSE06's band edges", "program": "VASP 6.6.1, with our DFT code for the band edges and the permittivity, and pydefect 0.10.1 for the correction", "known_error": "This sort of defect wasn't checked systematically, but donors' levels deeper than 0.1 eV were 0.4 eV from measured ones on average, and anion vacancies' 0.6 eV; formation energies were 0.5 eV off for Schottky and Frenkel pairs, nearly all in halides, and a like calculation of neutral oxygen vacancies was 0.8 eV off."}, "notes": ["The remaining notes are on the crystal's structure and ground state.", "The gap in r²SCAN is typically 20 to 30% too narrow, by our tests."], "caution": "Some of these results are doubtful; see the notes after them.", "values": {"host_band_gap_eV": 2.0, "stable_charges": [3, 1, 0, -1], "transition_levels": [{"charges": "+3/+1", "above_valence_band_eV": 0.08, "below_conduction_band_eV": 1.92}, {"charges": "+1/0", "above_valence_band_eV": 1.09, "below_conduction_band_eV": 0.91}, {"charges": "0/-1", "above_valence_band_eV": 1.48, "below_conduction_band_eV": 0.52}], "formation_energy_with_fermi_level_at_valence_band_top_eV": {"+5": 2.62, "+4": 2.44, "+3": 1.68, "+2": 2.03, "+1": 1.84, "0": 2.93, "-1": 4.41}, "formation_energy_with_fermi_level_in_mid_gap_eV": 2.84, "growth_for_these_energies": {"favours_the_defect": "most", "chemical_potentials_from_elements_at_0_K_eV": {"P": 0.0}, "in_equilibrium_with": ["the phases into which the crystal would decompose, in its place", "elemental P"]}, "opposite_growth": {"chemical_potentials_from_elements_at_0_K_eV": {"P": -0.76}, "in_equilibrium_with": ["the phases into which the crystal would decompose, in its place", "elemental In", "solid AlP from the Materials Project"], "adds_to_formation_energy_eV": 0.76}, "unpaired_electrons": {"+3": 0, "+1": 0, "0": 1, "-1": 0}, "capture_of_a_carrier": {"charge_before": 0, "captures": "hole", "zero_phonon_line_eV": 1.09, "relaxation_energy_eV": 0.79, "mean_phonon_energy_meV": null, "huang_rhys_factor": null, "classical_barrier_to_nonradiative_capture_eV": null, "emission_peak_if_radiative_eV": null, "emission_width_at_300_K_eV": null}}, "structure": {"cell": {"a": 5.793}, "sites": [["In", "3c", 0, 0.5, 0.5], ["Al", "1a", 0, 0, 0], ["P", "4e", 0.2386, 0.2386, 0.2386]], "relaxed_in": "r²SCAN", "starting_structure": "a calculated one from the Alexandria database"}, "ground_state": {"method": "r²SCAN", "program": "our DFT code", "energy_above_hull_meV_per_atom": 9, "magnetic_order": "none"}, "notes_on_the_results": {"notes": ["Charges from +5 to −3 were calculated, in a supercell of 48 atoms whose images lie 10.0 Å apart. There, at one mean-value k-point, away from Γ, VASP relaxed 31 defect structures with PBEsol, and then, with r²SCAN, the best at each charge that the defect held. A relaxation stops, often at its first step in the second functional, once it is predicted to gain under 4 meV more in the first or 8 meV in the second, and that gain is counted. One that runs out of steps may have up to 50 meV left. The size correction (after Kumagai and Oba) uses a static permittivity of 11.7.", "Aligned by the mean electrostatic potential, HSE06's valence-band top lies 0.25 eV below r²SCAN's, and its conduction-band bottom 0.06 eV above r²SCAN's, whose gap is 1.69 eV with the supercell's settings. Unless it is said below, a deep level stays put while those edges move, so its depth changes by that edge's shift.", "The level (+3/+1) takes more than one electron at once (negative U), and there the charge +2 lies 0.27 eV higher.", "At a charge of −1, it has 1 P at 2.22 Å and 3 In at 2.45 to 2.58 Å, and one P atom has moved 1.3 Å away from it. At a charge of 0, with one unpaired electron and 53% of the atoms' spin on one P, it has 1 P at 2.13 Å and 2 In at 2.49 to 2.58 Å, and one P atom has moved 1.3 Å away from it. At a charge of +1, it has 2 P at 2.21 Å and 1 In at 2.44 Å, and one In atom has moved 1.1 Å away from it. At a charge of +3, it has 4 P at 2.35 Å.", "These energies put the crystal 9 meV per atom above its competing phases of other formulas, which is within the functional's error, so it is taken as level with them, which narrows the chemical potentials' range or fixes them.", "At a charge of 0 the defect can capture a hole from the valence-band top, which frees 1.09 eV. The atoms then rearrange, by 32.0 amu^½ Å in mass-weighted distance, and give 0.79 eV to phonons, so the emission peaks at 0.30 eV. Of that relaxation, 0.05 eV is the correction for the cell's size, mostly for the ions' polarisation beyond it. The motion and its forces are only those within the cell. An atom moves by 1.5 Å or more, so that distance is too long if a like site lies nearer. By the forces that set off that motion, the phonons' mean energy is 17 meV, and so the Huang–Rhys factor is 47. That makes the band 0.27 eV wide at half its height in the cold, and 0.48 eV at 300 K. The two states' parabolas cross 0.03 eV up, which is the classical barrier to capture without light. Any error in HSE06's gap passes into these energies. One pair of parabolas doesn't describe so long a move, so the phonons' energy, the Huang–Rhys factor and the barrier can't be trusted. By these energies so much of what the capture frees goes to phonons that it would hardly give light, so its peak and width are only for information. In our tests in GaN, this method's emission peaks were 0.15 to 0.9 eV too low.", "That near the valence-band top, and at so high a charge, (+3/+1) may not lie in the gap at all, given the error of the correction for the cell's size.", "With the Fermi level at the valence-band top, the formation energy is 7.90 eV at a charge of −2 and 9.96 eV at −3. By these runs those charges are never stable, and in a larger cell the defect may not keep them.", "At a charge of +5 and +4, where it isn't stable, the last carriers may be the band's own, which only so small a cell holds near the defect. The size correction reaches 3.9 eV, so the energy at a charge of +5, +4 and +3 is less sure. The level (+3/+1) lies inside r²SCAN's own valence band, and would leave the gap if it moved with that edge to HSE06's. Each charge's spin was chosen in PBEsol, at a k-point that splits degenerate levels, so a higher one may be the true one. Only its likeliest places were calculated, so a lower one may have been missed. Only the nearest neighbours are listed, so longer bonds may be left out."]}, "run_times": {"this_property": ["Our DFT code, r²SCAN single point (8 atoms, 54 k-points): 5 s on 4 vCPUs (AMD EPYC).", "Our DFT code, HSE06 single point with band energies (8 atoms, 54 k-points, bands at 1 k-point): 16 s on 16 vCPUs (AMD EPYC).", "Our DFT code, r²SCAN single point with band energies (8 atoms, 5×5×5 k-mesh, bands at 4 k-points): 6 s on 4 vCPUs (AMD EPYC).", "Our DFT code, r²SCAN DFPT Γ-point phonons, permittivity and Born charges with their ground state (8 atoms, 5×5×5 k-mesh, further k-points of its own for the field's response): 20 s on 16 vCPUs (AMD EPYC).", "pydefect, finite-size charge corrections, 39 runs: 1 to 3 s each on 4 vCPUs, summing to 90 s.", "Its runs, timed or not, include those on the perfect crystal, and any on an element, but not those behind its hull of competing phases."]}}